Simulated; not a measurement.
{"formula": "La6PtIn2", "space_group": "P-62m", "property": "a calculation that gave no result", "of": {"calculation": "small strains"}, "method": {"name": "small strains, for the crystal as relaxed in r²SCAN", "program": "The DFT code for the ground state"}, "notes": ["The remaining notes are on the crystal's structure and ground state.", "r²SCAN can give a metal moments that are too large, or that the real one lacks, and can choose the wrong order."], "caution": "The crystal's structure or ground state is in some doubt; see the notes after the results.", "structure": {"cell": {"a": 9.185, "c": 3.994}, "sites": [["La", "3f", 0.403, 0, 0], ["La", "3g", 0.7588, 0, 0.5], ["Pt", "1a", 0, 0, 0], ["In", "2d", "1/3", "2/3", 0.5]], "relaxed_in": "r²SCAN", "starting_structure": "a calculated one from the Alexandria database"}, "ground_state": {"method": "r²SCAN", "program": "dft", "energy_above_hull_meV_per_atom": 26, "magnetic_order": "ferrimagnetic", "kind_of_order_is_decided_in_this_method": false}, "notes_on_the_results": {"notes": ["A strained cell's calculation didn't finish.", "The remaining notes are on the crystal's structure and ground state.", "The magnetic order is undecided, since the lowest states are too close to rank with confidence.", "In its magnetic order, a distortion shifts atoms by up to 0.03 Å, which is averaged out in the structure that is given."]}, "run_times": {"this_calculation": ["r²SCAN relaxation in a fixed cell for the elastic constants, 6 runs (18 atoms, 420 k-points, spin-polarised): from 33 min (6 steps) to 2.7 h (5 steps) on 16 vCPUs, summing to 12 h.", "r²SCAN relaxation in a fixed cell for the elastic constants, 4 runs (18 atoms, 420 k-points, spin-polarised): from 7.7 min (5 steps) to 14 min (3 steps) on 16 vCPUs, summing to 47 min.", "r²SCAN relaxation in a fixed cell for the elastic constants, with its SCF unconverged (18 atoms, 420 k-points, spin-polarised): 55 min on 16 vCPUs (AMD EPYC).", "r²SCAN relaxation in a fixed cell for the elastic constants, unfinished (18 atoms, 420 k-points, spin-polarised): 5.0 h on 16 vCPUs (Intel Xeon).", "Together these used 302 vCPU-hours."]}}